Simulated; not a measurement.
{"material": "TiIr₃ on GaP(001)", "family": "metallic compounds on III–V and II–VI semiconductors", "design": {"semiconductor": "GaP", "face": "(001)", "contact": "TiIr3"}, "name": "TiIr₃ on GaP(001)", "semiconductor": "GaP", "semiconductor_face": "(001)", "contact": "TiIr3", "contact_structure": "relaxed from COD 1523588", "contact_space_group": "Pm-3m", "spin": "none, so any magnetic order is left out", "terminating_element": null, "segregated_element": null, "method": "Periodic cells of alternating semiconductor and contact, each with two interfaces and its own orientation of the contact, which takes the strain. The learned potential PET-MAD chose each cell's endings and arrangement. Our DFT code then relaxed all but the semiconductor's middle in r²SCAN (PAW, 480 eV). A barrier joins r²SCAN's Fermi level to the bulk's HSE06 band edges through the electrostatic potential in that middle, with spin–orbit coupling in the valence edge. It and the interface energy are means of the cell's two interfaces. The interface energy is against the bulk semiconductor and the strained contact, whose strain energy is the learned potential's, at the chemical potentials given, which are in the middle of any range that is left free, and against the pure element for any added atoms. That with no reservoir has each cell at the potentials that favour it least, of those that the two crystals allow. A relaxation has settled once its forces are under 0.12 eV/Å and the next step promises under 0.03 eV, or once they are under 0.35 eV/Å and two steps have gained under 0.03 eV.", "check_against_measurements": {"summary": "This method failed its comparison with measurements on such contacts. Against 47 published barriers of cleanly laid contacts on III–V crystals, nearly all pure metals and two on an antimony-covered face, it was 0.30 eV off (root mean square), and 0.19 eV too low on average. The difference between two contacts on one crystal was 0.22 eV off, which is worse than the 0.17 eV of predicting none, though the difference between two semiconductors under one metal did beat that. These compounds, the ordered alloys and interface energies are unchecked. So these values are this method's, and aren't known to be a real contact's.", "properties": {}}, "notes": ["with one cell, the barrier is that of the arrangement found, and another search could give a different one", "every interface is clean and at 0 K; the search lets the outer 3 to 4 Å of each crystal mix, which for a reactive metal can take up most or all of the contact, as that may be only 11 Å thick", "the search is short and can miss the lowest arrangement, and the barriers have no image lowering or band bending", "the k-mesh is shifted to leave out the zone's centre, so states at a band's very edge aren't sampled; a negative barrier means that the Fermi level lies in the band, and its size is rough", "VASP supplied the band edges' small steps from the k-mesh to the true extrema, and the spin–orbit shift"], "caution": "Some of these results are doubtful; see the notes after them.", "electron_barrier_eV": 1.03, "hole_barrier_eV": 1.2, "hse06_band_gap_eV": 2.23, "interface_energy_J_per_m2": 0.13, "interface_energy_with_no_reservoir_J_per_m2": 0.98, "values_are": "means over the cells", "cells_without_a_result": 0, "barrier_standard_error_eV": 0.14, "barrier_standard_error_is": "from the 0.14 eV by which such a contact's cells usually scatter", "chemical_potentials_against_the_elements_eV": {"Ga": -0.53, "P": -0.53, "Ti": -1.57, "Ir": -0.52}, "cells": [{"contact_face": "(100)", "contact_strains_percent": [0.1, 0.1], "area_angstrom2": 59.4, "formula": "Ga32Ir40P36Ti16", "electron_barrier_eV": 1.03, "hole_barrier_eV": 1.2, "interface_energy_J_per_m2": 0.13, "k_mesh": [4, 4, 1], "largest_force_eV_per_angstrom": 0.064, "relaxation_settled": true, "thickest_mixed_layer_angstrom": 0.0, "contact_atoms": 56, "contact_atoms_over_3.6_angstrom_from_the_semiconductors": 32, "structure_from_the_learned_potential": {"lattice_angstrom": [[7.707, 0.0, 0.0], [0.0, 7.707, 0.0], [-1.932, 1.925, 36.674]], "species": ["Ir", "Ir", "Ir", "Ir", "Ir", "Ir", "Ir", "Ir", "Ti", "Ti", "Ti", "Ti", "Ir", "Ir", "Ir", "Ir", "P", "P", "P", "P", "Ga", "Ga", "Ga", "Ga", "P", "P", "P", "P", "Ga", "Ga", "Ga", "Ga", "P", "P", "P", "P", "Ga", "Ga", "Ga", "Ga", "P", "P", "P", "P", "Ga", "Ga", "Ga", "Ga", "P", "P", "P", "P", "Ga", "Ga", "Ga", "Ga", "P", "P", "P", "P", "Ga", "Ga", "Ga", "Ga", "P", "P", "P", "P", "Ga", "Ga", "Ga", "Ga", "P", "P", "P", "P", "Ga", "Ga", "Ga", "Ga", "P", "P", "P", "P", "Ir", "Ir", "Ir", "Ir", "Ti", "Ti", "Ti", "Ti", "Ir", "Ir", "Ir", "Ir", "Ir", "Ir", "Ir", "Ir", "Ti", "Ti", "Ti", "Ti", "Ir", "Ir", "Ir", "Ir", "Ir", "Ir", "Ir", "Ir", "Ir", "Ir", "Ir", "Ir", "Ti", "Ti", "Ti", "Ti", "Ir", "Ir", "Ir", "Ir"], "cartesian_positions_angstrom": [[1.93, 7.703, -13.775], [5.783, 7.703, -13.775], [5.783, 3.85, -13.774], [1.93, 3.85, -13.775], [3.856, 1.924, -13.756], [0.002, 5.778, -13.756], [3.856, 5.778, -13.756], [0.002, 1.924, -13.756], [5.782, 5.776, -12.015], [1.928, 1.922, -12.015], [1.928, 5.775, -12.015], [5.782, 1.921, -12.015], [-0.0, 7.706, -11.808], [3.853, 7.706, -11.808], [7.707, 3.852, -11.808], [3.854, 3.852, -11.808], [3.853, 5.78, -10.291], [-0.0, 1.926, -10.291], [3.853, 1.926, -10.291], [-0.0, 5.78, -10.291], [1.926, 5.78, -8.837], [1.926, 1.926, -8.837], [5.78, 1.926, -8.837], [5.78, 5.78, -8.837], [1.926, -0.001, -7.493], [5.782, -0.001, -7.493], [5.781, 3.853, -7.493], [1.927, 3.853, -7.493], [3.854, 3.855, -6.12], [3.854, 0.001, -6.12], [0.0, 3.855, -6.12], [0.0, 0.001, -6.119], [3.854, 5.781, -4.769], [3.854, 1.927, -4.769], [0.0, 5.781, -4.769], [0.0, 1.927, -4.769], [5.781, 1.927, -3.406], [5.781, 5.781, -3.406], [1.927, 1.927, -3.406], [1.927, 5.781, -3.406], [5.781, 3.854, -2.044], [5.781, 0.0, -2.044], [1.927, 3.854, -2.044], [1.927, 0.0, -2.044], [0.0, 0.0, -0.681], [0.0, 3.854, -0.681], [3.854, 0.0, -0.681], [3.854, 3.854, -0.681], [0.0, 1.927, 0.681], [0.0, 5.781, 0.681], [3.854, 1.927, 0.681], [3.854, 5.781, 0.681], [1.927, 5.781, 2.044], [1.927, 1.927, 2.044], [5.781, 5.781, 2.044], [5.781, 1.927, 2.044], [1.927, 0.0, 3.406], [1.927, 3.854, 3.406], [5.781, 0.0, 3.406], [5.781, 3.854, 3.406], [3.854, 3.854, 4.769], [3.854, 0.0, 4.769], [7.708, 3.854, 4.769], [7.708, 0.0, 4.769], [3.853, 5.78, 6.138], [3.853, 1.926, 6.138], [7.707, 5.78, 6.138], [7.706, 1.926, 6.138], [1.926, 1.928, 7.49], [1.926, 5.782, 7.49], [5.78, 1.928, 7.49], [5.78, 5.782, 7.49], [1.928, 3.853, 8.862], [1.928, -0.0, 8.862], [5.782, 3.853, 8.862], [5.782, 7.707, 8.862], [3.856, 3.848, 10.207], [0.002, 7.702, 10.207], [0.002, 3.848, 10.207], [3.856, 7.702, 10.207], [7.705, 5.773, 11.662], [7.705, 1.919, 11.662], [3.852, 5.773, 11.662], [3.852, 1.919, 11.662], [5.778, 5.773, 13.178], [1.924, 1.92, 13.178], [5.778, 1.92, 13.178], [1.924, 5.773, 13.178], [3.853, 7.7, 13.38], [-0.0, 3.846, 13.38], [3.854, 3.846, 13.38], [0.0, 7.7, 13.38], [3.852, 5.773, 15.125], [3.852, 1.92, 15.125], [7.706, 5.773, 15.125], [7.706, 1.92, 15.125], [5.778, 7.701, 15.143], [5.778, 3.848, 15.143], [1.925, 3.848, 15.143], [1.925, 7.701, 15.143], [7.703, 3.848, 17.123], [7.703, 7.702, 17.123], [3.849, 3.848, 17.123], [3.85, 7.702, 17.123], [1.923, 5.773, 17.078], [1.923, 1.919, 17.078], [5.777, 5.773, 17.078], [5.777, 1.919, 17.078], [1.924, 3.849, 19.018], [1.924, 7.702, 19.018], [5.777, 3.849, 19.018], [5.777, 7.702, 19.018], [7.705, 5.775, 19.023], [7.705, 1.921, 19.023], [3.852, 5.775, 19.023], [3.852, 1.921, 19.023], [7.702, 3.849, 20.916], [7.702, 7.703, 20.916], [3.848, 3.849, 20.916], [3.848, 7.702, 20.916], [1.922, 5.774, 20.967], [1.922, 1.92, 20.967], [5.776, 5.774, 20.967], [5.776, 1.92, 20.967]]}, "structure_relaxed_in_r2scan": {"lattice_angstrom": [[7.707, 0.0, 0.0], [0.0, 7.707, 0.0], [-1.932, 1.926, 36.589]], "species": ["Ir", "Ir", "Ir", "Ir", "Ir", "Ir", "Ir", "Ir", "Ti", "Ti", "Ti", "Ti", "Ir", "Ir", "Ir", "Ir", "P", "P", "P", "P", "Ga", "Ga", "Ga", "Ga", "P", "P", "P", "P", "Ga", "Ga", "Ga", "Ga", "P", "P", "P", "P", "Ga", "Ga", "Ga", "Ga", "P", "P", "P", "P", "Ga", "Ga", "Ga", "Ga", "P", "P", "P", "P", "Ga", "Ga", "Ga", "Ga", "P", "P", "P", "P", "Ga", "Ga", "Ga", "Ga", "P", "P", "P", "P", "Ga", "Ga", "Ga", "Ga", "P", "P", "P", "P", "Ga", "Ga", "Ga", "Ga", "P", "P", "P", "P", "Ir", "Ir", "Ir", "Ir", "Ti", "Ti", "Ti", "Ti", "Ir", "Ir", "Ir", "Ir", "Ir", "Ir", "Ir", "Ir", "Ti", "Ti", "Ti", "Ti", "Ir", "Ir", "Ir", "Ir", "Ir", "Ir", "Ir", "Ir", "Ir", "Ir", "Ir", "Ir", "Ti", "Ti", "Ti", "Ti", "Ir", "Ir", "Ir", "Ir"], "cartesian_positions_angstrom": [[1.928, 7.705, -13.716], [5.781, 7.705, -13.716], [5.781, 3.851, -13.716], [1.928, 3.851, -13.716], [3.855, 1.924, -13.734], [0.001, 5.778, -13.734], [3.855, 5.778, -13.734], [0.001, 1.924, -13.734], [5.781, 5.779, -11.996], [1.928, 1.925, -11.996], [1.928, 5.779, -11.996], [5.781, 1.925, -11.996], [0.001, 7.704, -11.796], [3.855, 7.704, -11.796], [7.708, 3.851, -11.796], [3.855, 3.851, -11.796], [3.854, 5.778, -10.299], [0.0, 1.924, -10.299], [3.854, 1.924, -10.3], [0.0, 5.778, -10.299], [1.927, 5.779, -8.864], [1.927, 1.926, -8.864], [5.781, 1.926, -8.864], [5.781, 5.779, -8.864], [1.927, -0.001, -7.511], [5.782, -0.001, -7.511], [5.781, 3.852, -7.511], [1.927, 3.852, -7.511], [3.854, 3.854, -6.141], [3.854, -0.0, -6.141], [0.0, 3.854, -6.141], [0.0, -0.0, -6.141], [3.854, 5.781, -4.769], [3.854, 1.927, -4.769], [0.0, 5.781, -4.769], [0.0, 1.927, -4.769], [5.781, 1.927, -3.406], [5.781, 5.781, -3.406], [1.927, 1.927, -3.406], [1.927, 5.781, -3.406], [5.781, 3.854, -2.044], [5.781, 0.0, -2.044], [1.927, 3.854, -2.044], [1.927, 0.0, -2.044], [0.0, 0.0, -0.681], [0.0, 3.854, -0.681], [3.854, 0.0, -0.681], [3.854, 3.854, -0.681], [0.0, 1.927, 0.681], [0.0, 5.781, 0.681], [3.854, 1.927, 0.681], [3.854, 5.781, 0.681], [1.927, 5.781, 2.044], [1.927, 1.927, 2.044], [5.781, 5.781, 2.044], [5.781, 1.927, 2.044], [1.927, 0.0, 3.406], [1.927, 3.854, 3.406], [5.781, 0.0, 3.406], [5.781, 3.854, 3.406], [3.854, 3.854, 4.769], [3.854, 0.0, 4.769], [7.708, 3.854, 4.769], [7.708, 0.0, 4.769], [3.853, 5.78, 6.14], [3.853, 1.926, 6.14], [7.707, 5.78, 6.14], [7.707, 1.926, 6.14], [1.926, 1.926, 7.513], [1.926, 5.779, 7.513], [5.78, 1.926, 7.513], [5.78, 5.779, 7.513], [1.925, 3.852, 8.886], [1.925, -0.002, 8.886], [5.778, 3.852, 8.886], [5.778, 7.706, 8.886], [3.852, 3.851, 10.242], [-0.002, 7.705, 10.242], [-0.002, 3.851, 10.242], [3.852, 7.705, 10.242], [7.704, 5.778, 11.681], [7.704, 1.924, 11.681], [3.85, 5.778, 11.681], [3.85, 1.924, 11.681], [5.777, 5.777, 13.182], [1.923, 1.923, 13.182], [5.777, 1.923, 13.182], [1.923, 5.777, 13.182], [3.85, 7.704, 13.379], [-0.004, 3.85, 13.379], [3.85, 3.85, 13.379], [-0.004, 7.704, 13.379], [3.85, 5.777, 15.12], [3.85, 1.923, 15.12], [7.704, 5.777, 15.12], [7.703, 1.923, 15.12], [5.776, 7.704, 15.101], [5.776, 3.85, 15.101], [1.923, 3.85, 15.101], [1.923, 7.704, 15.101], [7.703, 3.85, 17.095], [7.703, 7.704, 17.095], [3.85, 3.85, 17.095], [3.85, 7.704, 17.095], [1.923, 5.777, 17.072], [1.923, 1.923, 17.072], [5.776, 5.777, 17.072], [5.776, 1.923, 17.072], [1.922, 3.85, 18.989], [1.922, 7.704, 18.989], [5.776, 3.85, 18.989], [5.776, 7.704, 18.989], [7.703, 5.777, 18.99], [7.703, 1.923, 18.99], [3.849, 5.777, 18.99], [3.849, 1.923, 18.99], [7.703, 3.85, 20.883], [7.703, 7.704, 20.883], [3.85, 3.85, 20.883], [3.85, 7.704, 20.883], [1.923, 5.777, 20.907], [1.923, 1.923, 20.907], [5.777, 5.777, 20.907], [5.777, 1.923, 20.907]]}}], "notes_on_the_results": {"notes": ["in cell 1 the two interfaces together are rich in the semiconductor's anions, as the search could choose among a face's endings and add atoms; a real contact with fewer to draw on could have another barrier", "the search could add or remove atoms at the chemical potentials given, as if from a reservoir, and the interface energy includes what that gained; had the two crystals been their only source, with pure elements left over, the same cells would give 0.98 J/m², or less if those elements reacted in turn"]}, "run_times": ["structure search with the learned potential PET-MAD, 3 runs (122 to 157 atoms): 904 to 1,184 s each on 16 vCPUs (AMD EPYC).", "r²SCAN relaxation in our DFT code (124 atoms): 81 s on 16 vCPUs (AMD EPYC).", "r²SCAN single point in our DFT code (124 atoms): 467 s on 16 vCPUs (AMD EPYC)."]}